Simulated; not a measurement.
{"formula": "HgMoCl6", "space_group": "P-1", "property": "band gap", "method": {"name": "HSE06, without phonons or spin–orbit coupling", "program": "dft", "known_error": "In our one test on a magnet of a 4d or 5d metal HSE06's gap was about 2 eV wider than the measured one, and in 44 magnetic insulators of 3d metals it missed by 0.7 eV on average."}, "notes": ["Whether the gap is direct is judged in the zone of the magnetic cell, which is twice as large as the crystal's primitive cell and folds its bands.", "Spin–orbit coupling, which is left out, may change this gap.", "An atomic sphere holds only a third to three quarters of a 4d or 5d ion's spin.", "The remaining notes are on the crystal's structure and ground state.", "r²SCAN+U+rVV10 can choose the wrong magnetic order, or give one to a crystal that really has none.", "With a U, an order of the d orbitals can distort a crystal far more than it really does."], "caution": "The crystal's structure or ground state is in some doubt; see the notes after the results.", "values": {"band_gap_eV": 1.72, "gap_type": "indirect", "least_direct_gap_eV": 1.76, "band_gap_with_spin_orbit_eV": null, "sizes_of_the_largest_moments_within_atomic_spheres_μB": {"Mo": 1.36}}, "structure": {"cell": {"a": 6.144, "b": 6.25, "c": 6.418, "alpha": 97.17, "beta": 103.24, "gamma": 117.31}, "sites": [["Hg", "1a", 0, 0, 0], ["Mo", "1h", 0.5, 0.5, 0.5], ["Cl", "2i", 0.1055, 0.4451, 0.2682], ["Cl", "2i", 0.2776, 0.2636, 0.7164], ["Cl", "2i", 0.4218, 0.1137, 0.2576]], "relaxed_in": "r²SCAN+U+rVV10 (U = 2.7 eV on Mo)", "starting_structure": "a calculated one from the Alexandria database"}, "ground_state": {"method": "r²SCAN+U+rVV10", "program": "dft", "energy_above_hull_meV_per_atom": 33, "band_gap_eV": 1.24, "band_gap_with_spin_orbit_eV": 1.24, "magnetic_order": "antiferromagnetic"}, "notes_on_the_results": {"notes": ["HSE06 with spin–orbit coupling isn't set up here for magnets. The change that the coupling makes in r²SCAN+U+rVV10 would leave a gap of 1.72 eV, but what it does to this partly filled shell there needn't hold in HSE06.", "The remaining notes are on the crystal's structure and ground state.", "The crystal's relaxation began in space group C2/m with 8 atoms in the primitive cell, and didn't keep that symmetry.", "The gap in r²SCAN+U+rVV10 may be too narrow, but a U on Mo or W can also open a gap in a crystal that is really a metal."]}, "run_times": {"this_property": ["HSE06 single point with band energies, 2 runs (16 atoms, 24 k-points, bands at 7 k-points, spin-polarised): 99 s to 2.1 min each on 16 vCPUs (Intel Xeon).", "PBEsol+U single point, 2 runs (16 atoms, 12 k-points, spin-polarised): 8 to 9 s each on 4 vCPUs (Intel Xeon).", "PBEsol+U search for the lowest filling of the orbitals (16 atoms, 12 k-points, spin-polarised, light settings): 74 s on 4 vCPUs (Intel Xeon).", "Together these used 66 vCPU-minutes."]}}